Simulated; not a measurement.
{"formula": "C13H12O6", "space_group": "P2_1", "property": "relaxed structure and formation energy", "method": {"name": "r²SCAN+rVV10", "program": "dft", "known_error": "On molecular and organic crystals with hydrogen in our tests, none with a Hubbard U, it put 14 formation energies 0.1 eV per atom below their measured enthalpies, and made volumes 5% too small, on average. Its competing phases and elements may have used any of our builds. Put on one zero, their energies agreed within 0.13 meV per atom in nine of ten, but about one magnetic run in fifty ended in another state."}, "notes": ["The hull is built from a list of measured and predicted phases of these elements, in the same method. Most of those were relaxed by a learned potential and then loosely by DFT, which in a few left the potential's cell as it was.", "The formation energy leaves out zero-point energy, which matters with so much hydrogen.", "The cohesive energy is relative to free atoms, and not to free molecules.", "An organic compound can lie far above the hull and still keep, since its bonds change only over high barriers.", "The groups are judged by their atoms' distances, and leave out bonds to metals.", "A label such as C1 counts that element's sites, in the structure's order.", "The formation energy is relative to graphite, H₂ molecules and O₂ molecules.", "Our list of phases has no other structure of this formula, so none was compared.", "In a crystal of molecules, the gap in r²SCAN+rVV10 was typically 35 to 45% narrower than by G₀W₀ in our tests."], "structure": {"cell": {"a": 5.596, "b": 7.684, "c": 12.844, "beta": 97.95}, "sites": [["C", "2a", 0.0266, 0, 0.0231], ["C", "2a", 0.0189, 0.3996, 0.5671], ["C", "2a", 0.0849, 0.9793, 0.3529], ["C", "2a", 0.1012, 0.9009, 0.5352], ["C", "2a", 0.1508, 0.437, 0.1453], ["C", "2a", 0.1925, 0.5638, 0.2376], ["C", "2a", 0.2333, 0.4546, 0.9676], ["C", "2a", 0.3091, 0.0601, 0.3755], ["C", "2a", 0.322, 0.9851, 0.5579], ["C", "2a", 0.3549, 0.4727, 0.0807], ["C", "2a", 0.3879, 0.6892, 0.2077], ["C", "2a", 0.4268, 0.0651, 0.4779], ["C", "2a", 0.4469, 0.9897, 0.6686], ["H", "2a", -0.0093, 0.9792, 0.2731], ["H", "2a", 0.0215, 0.836, 0.5968], ["H", "2a", 0.0255, 0.6263, 0.2527], ["H", "2a", 0.132, 0.3031, 0.1704], ["H", "2a", 0.1921, 0.3358, 0.5845], ["H", "2a", 0.2363, 0.3152, 0.9469], ["H", "2a", 0.3516, 0.8277, 0.2115], ["H", "2a", 0.3828, 0.8828, 0.7151], ["H", "2a", 0.3924, 0.1196, 0.3128], ["H", "2a", 0.3996, 0.6284, 0.5038], ["H", "2a", 0.4884, 0.8878, 0.9006], ["H", "2a", 0.4942, 0.5467, 0.9], ["O", "2a", 0.0691, 0.9837, 0.9239], ["O", "2a", 0.1827, 0.0443, 0.0931], ["O", "2a", 0.3009, 0.4808, 0.33], ["O", "2a", 0.3188, 0.559, 0.8918], ["O", "2a", 0.4068, 0.1517, 0.7194], ["O", "2a", 0.416, 0.6513, 0.1022]], "relaxed_in": "r²SCAN+rVV10", "before_relaxation": {"source": "a measured one from the Crystallography Open Database", "space_group": "P2_1", "cell": {"a": 5.633, "b": 7.894, "c": 13.318, "beta": 99.95}, "sites": [["C", "2a", 0.0013, 0, 0.0246], ["C", "2a", 0.0149, 0.4076, 0.5696], ["C", "2a", 0.0921, 0.9851, 0.3564], ["C", "2a", 0.1004, 0.9086, 0.5315], ["C", "2a", 0.1679, 0.4381, 0.1421], ["C", "2a", 0.1989, 0.5594, 0.2324], ["C", "2a", 0.2618, 0.4602, 0.9741], ["C", "2a", 0.3143, 0.0638, 0.3831], ["C", "2a", 0.321, 0.9895, 0.5586], ["C", "2a", 0.3754, 0.4785, 0.0855], ["C", "2a", 0.3911, 0.686, 0.2099], ["C", "2a", 0.4288, 0.0679, 0.4844], ["C", "2a", 0.4413, 0.9926, 0.6682], ["H", "2a", 0.0114, 0.9857, 0.2852], ["H", "2a", 0.0235, 0.8553, 0.583], ["H", "2a", 0.0449, 0.6136, 0.2388], ["H", "2a", 0.1662, 0.318, 0.1637], ["H", "2a", 0.1724, 0.3529, 0.5892], ["H", "2a", 0.2707, 0.3359, 0.9561], ["H", "2a", 0.3458, 0.8083, 0.2157], ["H", "2a", 0.3793, 0.9013, 0.7071], ["H", "2a", 0.3876, 0.1144, 0.3302], ["H", "2a", 0.4147, 0.6238, 0.4942], ["H", "2a", 0.4805, 0.9067, 0.8912], ["H", "2a", 0.497, 0.5418, 0.9099], ["O", "2a", 0.0498, 0.9825, 0.9299], ["O", "2a", 0.1555, 0.0404, 0.0952], ["O", "2a", 0.3058, 0.4779, 0.3238], ["O", "2a", 0.346, 0.566, 0.903], ["O", "2a", 0.4052, 0.1515, 0.7155], ["O", "2a", 0.428, 0.6534, 0.1091]]}}, "values": {"formation_energy_eV_per_atom": -0.353, "energy_above_hull_meV_per_atom": 266, "cohesive_energy_eV_per_atom": 5.04, "band_gap_eV": 4.17, "gap_is_direct": false, "least_direct_gap_eV": 4.18, "density_g_per_cm3": 1.6, "volume_Å3_per_atom": 8.82, "magnetic_order": "none", "covalent_groups_of_non_metals_per_formula_unit": {"C13H12O6": 1}, "dimensions_of_bonding": 0, "is_polar": true, "nearest_neighbours_Å": {"H–O": 0.98, "C–H": 1.08, "C–O": 1.21, "C–C": 1.39}, "neighbours": {"C1": "2 O at 1.21 and 1.33 Å (122° apart) and 1 C at 1.52 Å", "C2, C3, C4, C8 and C12": "1 H at 1.08 to 1.09 Å and 2 C at 1.39 Å (C–C–C 120°)", "C5, C6, C7 and C10": "1 H at 1.09 to 1.10 Å, 1 O at 1.40 to 1.46 Å and 2 C at 1.52 to 1.55 Å", "C9": "3 C (2 at 1.39 and 1 at 1.50 Å)", "C11 and C13": "1 H at 1.09 to 1.10 Å, 2 O at 1.41 to 1.44 Å and 1 C at 1.50 to 1.55 Å", "H1, H2, H3, H4, H5, H6, H7, H8, H9, H10 and H11": "1 C at 1.08 to 1.10 Å", "H12": "1 O at 0.98 Å, facing 1 O at 1.80 Å (O–H···O 174°)", "O1, O3, O5 and O6": "2 C at 1.33 to 1.46 Å (108 to 111° apart)", "O2": "1 C at 1.21 Å", "O4": "1 H at 0.98 Å and 1 C at 1.40 Å"}, "lowest_mixture_of_other_formulas": [{"formula": "H2O", "space_group": "R-3", "share_of_atoms": 0.581, "formation_energy_eV_per_atom": -1.067, "structure_is_from": "the Materials Project"}, {"formula": "C", "share_of_atoms": 0.419}], "energy_above_that_mixture_meV_per_atom": 266}, "measured": ["Measured at 150 K: a = 5.633 Å, b = 7.894 Å, c = 13.318 Å and β = 99.95° (Jenkinson et al., Acta Crystallographica E, 2009; COD 2220866). The relaxed volume is 6.2% smaller. In the measured cell, the relaxed fractional coordinates put every atom but H within 0.20 Å of its measured place, and every H within 0.26 Å. A measured place of H is often rough, above all where it was found with X-rays, which hardly see H and put it too near the atom that it is bonded to."], "notes_on_the_results": {"notes": ["DFT reaches this structure both by itself and after a learned potential has taken the relaxation's first steps. No distortion of lower symmetry was looked for, except any that an order of spins or orbitals brings, so the crystal may be unstable against one.", "Its volume ends 6% smaller than in the measured structure from which it began. The calculation leaves out thermal and zero-point expansion.", "The strongest bonds, judged by their lengths, form separate C₁₃H₁₂O₆ groups, and the shortest contact between those is H–O at 1.80 Å. Between atoms other than H it is O–O at 2.77 Å.", "No moments survive from a start with parallel spins.", "The band gap is indirect, from a point near k = (0.44, 0, −0.33) to a point near k = (0.22, 0, −0.33). At their nearest, the two edges' k-points lie 0.25 Å⁻¹ apart. The least direct gap lies at a point near k = (0.44, 0, 0). Here k is in the reciprocal axes of the conventional cell."]}, "run_times": {"relaxation_and_ground_state": ["The learned potential PET-MAD, first guess at the structure, which DFT may not use (62 atoms): 52 s on 4 vCPUs (AMD EPYC).", "r²SCAN+rVV10 single point, 2 runs (62 atoms, spin-polarised): 19 s (20 k-points) and 29 s (16 k-points) on 16 vCPUs.", "r²SCAN+rVV10 relaxation, 5 runs (62 atoms): from 21 s (16 k-points, 2 steps) to 52 s (20 k-points, 18 steps) on 16 vCPUs, summing to 2.9 min.", "r²SCAN+rVV10 single point with band energies, 3 runs (62 atoms, 16 k-points): from 29 s (bands at 32 k-points) to 52 s (bands at 76 k-points) on 16 vCPUs (Intel Xeon), summing to 1.9 min.", "Together these used 93 vCPU-minutes."]}}